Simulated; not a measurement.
{"formula": "Gd2GeO5", "space_group": "P2_1/c", "property": "shifts of the vibrations at Γ with pressure", "method": {"name": "harmonic modes at Γ, from force constants by displacements in r²SCAN, in cells with 2% less and more volume, with the shape and atoms relaxed, in the same magnetic order", "program": "The DFT code, with our own scripts for the modes and their slopes", "known_error": "We haven't tested a magnet's slopes against measurement, but in 14 insulators without moments, half of 62 measured slopes, all under 10 cm⁻¹ per GPa, were met within 0.4."}, "notes": ["A Grüneisen parameter is −d ln ν/d ln V, and a slope is that times the frequency over the bulk modulus, both at zero pressure and 0 K.", "In our tests, two codes' Grüneisen parameters differed by up to 0.15 for lines above 170 cm⁻¹, and mostly by up to 0.4 for those from 90 to 150, and none under 90 was compared. For a line near 90 cm⁻¹ that pressure softens fast, they were −5.9 and −4.4.", "Polar modes are taken at their transverse frequencies.", "The cell's angles change too, so the axes' changes needn't add up to the volume's.", "The remaining notes are on the crystal's structure and ground state.", "The gap in r²SCAN is typically 20 to 30% too narrow, by our tests.", "r²SCAN can choose the wrong magnetic order, or give one to a crystal that really has none."], "caution": "The crystal's structure or ground state is in some doubt; see the notes after the results.", "structure": {"cell": {"a": 9.333, "b": 7.087, "c": 6.84, "beta": 105}, "sites": [["Gd", "4e", 0.0256, 0.1271, 0.2313], ["Gd", "4e", 0.3672, 0.1356, 0.0448], ["Ge", "4e", 0.3018, 0.5911, 0.0233], ["O", "4e", 0.1099, 0.6349, 0.9928], ["O", "4e", 0.1105, 0.1171, 0.9332], ["O", "4e", 0.2848, 0.0817, 0.3276], ["O", "4e", 0.3908, 0.7034, 0.4939], ["O", "4e", 0.3901, 0.0599, 0.7194]], "relaxed_in": "r²SCAN", "starting_structure": "a calculated one from the Materials Project"}, "values": {"highest_mode_slope_cm-1_per_GPa": 8.2, "highest_mode_gruneisen_parameter": 1.0, "least_gruneisen_parameter_of_modes_from_50_cm-1": null, "modes": [{"frequency_cm-1": 62, "symmetry": "Bg", "allowed_in": "Raman", "gruneisen_parameter": null, "slope_cm-1_per_GPa": null, "kinetic_energy_and_motion": "Gd 47%, O 32%, Ge 22%"}, {"frequency_cm-1": 71, "symmetry": "Ag", "allowed_in": "Raman", "gruneisen_parameter": null, "slope_cm-1_per_GPa": null, "kinetic_energy_and_motion": "Gd 80%"}, {"frequency_cm-1": 82, "symmetry": "Ag", "allowed_in": "Raman", "gruneisen_parameter": null, "slope_cm-1_per_GPa": null, "kinetic_energy_and_motion": "Gd 81%"}, {"frequency_cm-1": 86, "symmetry": "Au", "allowed_in": "infrared", "gruneisen_parameter": 1.0, "slope_cm-1_per_GPa": 0.8, "kinetic_energy_and_motion": "Gd 90%"}, {"frequency_cm-1": 86, "symmetry": "Bu", "allowed_in": "infrared", "gruneisen_parameter": 1.7, "slope_cm-1_per_GPa": 1.4, "kinetic_energy_and_motion": "Gd 88%"}, {"frequency_cm-1": 88, "symmetry": "Au", "allowed_in": "infrared", "gruneisen_parameter": null, "slope_cm-1_per_GPa": null, "kinetic_energy_and_motion": "Gd 86%"}, {"frequency_cm-1": 94, "symmetry": "Bg", "allowed_in": "Raman", "gruneisen_parameter": null, "slope_cm-1_per_GPa": null, "kinetic_energy_and_motion": "Gd 44%, Ge 29%, O 26%"}, {"frequency_cm-1": 95, "symmetry": "Ag", "allowed_in": "Raman", "gruneisen_parameter": null, "slope_cm-1_per_GPa": null, "kinetic_energy_and_motion": "Gd 86%"}, {"frequency_cm-1": 100, "symmetry": "Bg", "allowed_in": "Raman", "gruneisen_parameter": null, "slope_cm-1_per_GPa": null, "kinetic_energy_and_motion": "Gd 88%"}, {"frequency_cm-1": 105, "symmetry": "Bu", "allowed_in": "infrared", "gruneisen_parameter": null, "slope_cm-1_per_GPa": null, "kinetic_energy_and_motion": "Gd 89%"}, {"frequency_cm-1": 109, "symmetry": "Au", "allowed_in": "infrared", "gruneisen_parameter": -0.1, "slope_cm-1_per_GPa": -0.1, "kinetic_energy_and_motion": "Gd 84%"}, {"frequency_cm-1": 111, "symmetry": "Bg", "allowed_in": "Raman", "gruneisen_parameter": null, "slope_cm-1_per_GPa": null, "kinetic_energy_and_motion": "Gd 65%, O 21%"}, {"frequency_cm-1": 112, "symmetry": "Ag", "allowed_in": "Raman", "gruneisen_parameter": 1.1, "slope_cm-1_per_GPa": 1.2, "kinetic_energy_and_motion": "Gd 93%"}, {"frequency_cm-1": 119, "symmetry": "Ag", "allowed_in": "Raman", "gruneisen_parameter": null, "slope_cm-1_per_GPa": null, "kinetic_energy_and_motion": "Gd 52%, O 35%"}, {"frequency_cm-1": 120, "symmetry": "Au", "allowed_in": "infrared", "gruneisen_parameter": 0.4, "slope_cm-1_per_GPa": 0.4, "kinetic_energy_and_motion": "Gd 75%, Ge 16%"}, {"frequency_cm-1": 129, "symmetry": "Au", "allowed_in": "infrared", "gruneisen_parameter": null, "slope_cm-1_per_GPa": null, "kinetic_energy_and_motion": "Gd 59%, O 32%"}, {"frequency_cm-1": 135, "symmetry": "Ag", "allowed_in": "Raman", "gruneisen_parameter": 0.8, "slope_cm-1_per_GPa": 1.0, "kinetic_energy_and_motion": "Gd 96%"}, {"frequency_cm-1": 138, "symmetry": "Bg", "allowed_in": "Raman", "gruneisen_parameter": 1.4, "slope_cm-1_per_GPa": 1.9, "kinetic_energy_and_motion": "Gd 60%, Ge 24%, O 16%"}, {"frequency_cm-1": 151, "symmetry": "Bu", "allowed_in": "infrared", "gruneisen_parameter": null, "slope_cm-1_per_GPa": null, "kinetic_energy_and_motion": "Gd 66%, O 18%, Ge 15%"}, {"frequency_cm-1": 152, "symmetry": "Au", "allowed_in": "infrared", "gruneisen_parameter": 1.8, "slope_cm-1_per_GPa": 2.6, "kinetic_energy_and_motion": "Ge 36%, O 35%, Gd 29%"}, {"frequency_cm-1": 166, "symmetry": "Ag", "allowed_in": "Raman", "gruneisen_parameter": null, "slope_cm-1_per_GPa": null, "kinetic_energy_and_motion": "O 41%, Gd 33%, Ge 26%"}, {"frequency_cm-1": 169, "symmetry": "Bg", "allowed_in": "Raman", "gruneisen_parameter": 1.7, "slope_cm-1_per_GPa": 2.8, "kinetic_energy_and_motion": "Gd 65%, O 29%"}, {"frequency_cm-1": 170, "symmetry": "Bu", "allowed_in": "infrared", "gruneisen_parameter": 1.33, "slope_cm-1_per_GPa": 2.2, "kinetic_energy_and_motion": "Gd 43%, O 40%, Ge 16%"}, {"frequency_cm-1": 175, "symmetry": "Bg", "allowed_in": "Raman", "gruneisen_parameter": null, "slope_cm-1_per_GPa": null, "kinetic_energy_and_motion": "Gd 51%, O 34%, Ge 15%"}, {"frequency_cm-1": 176, "symmetry": "Bu", "allowed_in": "infrared", "gruneisen_parameter": 1.24, "slope_cm-1_per_GPa": 2.1, "kinetic_energy_and_motion": "Gd 41%, O 30%, Ge 30%"}, {"frequency_cm-1": 176, "symmetry": "Au", "allowed_in": "infrared", "gruneisen_parameter": null, "slope_cm-1_per_GPa": null, "kinetic_energy_and_motion": "O 50%, Gd 30%, Ge 20%"}, {"frequency_cm-1": 177, "symmetry": "Ag", "allowed_in": "Raman", "gruneisen_parameter": 1.93, "slope_cm-1_per_GPa": 3.3, "kinetic_energy_and_motion": "Gd 40%, Ge 35%, O 26%"}, {"frequency_cm-1": 188, "symmetry": "Bg", "allowed_in": "Raman", "gruneisen_parameter": 1.82, "slope_cm-1_per_GPa": 3.4, "kinetic_energy_and_motion": "Gd 45%, O 36%, Ge 19%"}, {"frequency_cm-1": 190, "symmetry": "Bu", "allowed_in": "infrared", "gruneisen_parameter": null, "slope_cm-1_per_GPa": null, "kinetic_energy_and_motion": "Gd 68%, O 21%"}, {"frequency_cm-1": 198, "symmetry": "Au", "allowed_in": "infrared", "gruneisen_parameter": 1.33, "slope_cm-1_per_GPa": 2.6, "kinetic_energy_and_motion": "O 38%, Ge 34%, Gd 28%"}, {"frequency_cm-1": 202, "symmetry": "Ag", "allowed_in": "Raman", "gruneisen_parameter": 0.58, "slope_cm-1_per_GPa": 1.1, "kinetic_energy_and_motion": "O 47%, Ge 45%; shifts GeO₄ groups"}, {"frequency_cm-1": 206, "symmetry": "Bu", "allowed_in": "infrared", "gruneisen_parameter": -0.26, "slope_cm-1_per_GPa": -0.5, "kinetic_energy_and_motion": "O 54%, Gd 26%, Ge 19%"}, {"frequency_cm-1": 207, "symmetry": "Au", "allowed_in": "infrared", "gruneisen_parameter": 1.57, "slope_cm-1_per_GPa": 3.2, "kinetic_energy_and_motion": "O 59%, Gd 23%, Ge 18%"}, {"frequency_cm-1": 212, "symmetry": "Bg", "allowed_in": "Raman", "gruneisen_parameter": 0.95, "slope_cm-1_per_GPa": 2.0, "kinetic_energy_and_motion": "Gd 76%, O 18%"}, {"frequency_cm-1": 215, "symmetry": "Bu", "allowed_in": "infrared", "gruneisen_parameter": null, "slope_cm-1_per_GPa": null, "kinetic_energy_and_motion": "O 88%; turns GeO₄ groups"}, {"frequency_cm-1": 221, "symmetry": "Ag", "allowed_in": "Raman", "gruneisen_parameter": 1.04, "slope_cm-1_per_GPa": 2.2, "kinetic_energy_and_motion": "O 53%, Ge 41%; shifts GeO₄ groups"}, {"frequency_cm-1": 226, "symmetry": "Bu", "allowed_in": "infrared", "gruneisen_parameter": null, "slope_cm-1_per_GPa": null, "kinetic_energy_and_motion": "O 66%, Ge 20%"}, {"frequency_cm-1": 232, "symmetry": "Ag", "allowed_in": "Raman", "gruneisen_parameter": 0.94, "slope_cm-1_per_GPa": 2.1, "kinetic_energy_and_motion": "O 88%"}, {"frequency_cm-1": 244, "symmetry": "Bg", "allowed_in": "Raman", "gruneisen_parameter": 1.67, "slope_cm-1_per_GPa": 4.0, "kinetic_energy_and_motion": "O 69%, Ge 24%"}, {"frequency_cm-1": 245, "symmetry": "Bg", "allowed_in": "Raman", "gruneisen_parameter": null, "slope_cm-1_per_GPa": null, "kinetic_energy_and_motion": "O 61%, Ge 22%, Gd 18%"}, {"frequency_cm-1": 247, "symmetry": "Au", "allowed_in": "infrared", "gruneisen_parameter": 0.76, "slope_cm-1_per_GPa": 1.8, "kinetic_energy_and_motion": "O 84%; turns GeO₄ groups"}, {"frequency_cm-1": 256, "symmetry": "Bg", "allowed_in": "Raman", "gruneisen_parameter": 0.74, "slope_cm-1_per_GPa": 1.9, "kinetic_energy_and_motion": "O 79%, Gd 19%; turns GeO₄ groups"}, {"frequency_cm-1": 273, "symmetry": "Bu", "allowed_in": "infrared", "gruneisen_parameter": 1.84, "slope_cm-1_per_GPa": 4.9, "kinetic_energy_and_motion": "O 82%; turns GeO₄ groups"}, {"frequency_cm-1": 274, "symmetry": "Ag", "allowed_in": "Raman", "gruneisen_parameter": 1.39, "slope_cm-1_per_GPa": 3.7, "kinetic_energy_and_motion": "O 73%, Ge 18%"}, {"frequency_cm-1": 279, "symmetry": "Au", "allowed_in": "infrared", "gruneisen_parameter": 1.71, "slope_cm-1_per_GPa": 4.7, "kinetic_energy_and_motion": "O 87%; turns GeO₄ groups"}, {"frequency_cm-1": 283, "symmetry": "Ag", "allowed_in": "Raman", "gruneisen_parameter": null, "slope_cm-1_per_GPa": null, "kinetic_energy_and_motion": "O 90%; stretches Gd–O"}, {"frequency_cm-1": 293, "symmetry": "Bu", "allowed_in": "infrared", "gruneisen_parameter": 0.18, "slope_cm-1_per_GPa": 0.5, "kinetic_energy_and_motion": "O 82%; stretches Gd–O"}, {"frequency_cm-1": 298, "symmetry": "Au", "allowed_in": "infrared", "gruneisen_parameter": 0.49, "slope_cm-1_per_GPa": 1.4, "kinetic_energy_and_motion": "O 94%; stretches Gd–O"}, {"frequency_cm-1": 308, "symmetry": "Bg", "allowed_in": "Raman", "gruneisen_parameter": 0.46, "slope_cm-1_per_GPa": 1.4, "kinetic_energy_and_motion": "O 85%; bends GeO₄ groups"}, {"frequency_cm-1": 319, "symmetry": "Au", "allowed_in": "infrared", "gruneisen_parameter": 0.01, "slope_cm-1_per_GPa": 0.0, "kinetic_energy_and_motion": "O 80%, Ge 16%; bends GeO₄ groups"}, {"frequency_cm-1": 322, "symmetry": "Bu", "allowed_in": "infrared", "gruneisen_parameter": 1.25, "slope_cm-1_per_GPa": 3.9, "kinetic_energy_and_motion": "O 76%, Ge 20%"}, {"frequency_cm-1": 332, "symmetry": "Bg", "allowed_in": "Raman", "gruneisen_parameter": null, "slope_cm-1_per_GPa": null, "kinetic_energy_and_motion": "O 95%; stretches Gd–O"}, {"frequency_cm-1": 333, "symmetry": "Bu", "allowed_in": "infrared", "gruneisen_parameter": 1.09, "slope_cm-1_per_GPa": 3.5, "kinetic_energy_and_motion": "O 80%, Ge 17%; bends GeO₄ groups"}, {"frequency_cm-1": 334, "symmetry": "Ag", "allowed_in": "Raman", "gruneisen_parameter": null, "slope_cm-1_per_GPa": null, "kinetic_energy_and_motion": "O 93%; stretches Gd–O"}, {"frequency_cm-1": 342, "symmetry": "Au", "allowed_in": "infrared", "gruneisen_parameter": 1.04, "slope_cm-1_per_GPa": 3.5, "kinetic_energy_and_motion": "O 87%; stretches Gd–O"}, {"frequency_cm-1": 347, "symmetry": "Ag", "allowed_in": "Raman", "gruneisen_parameter": 0.79, "slope_cm-1_per_GPa": 2.7, "kinetic_energy_and_motion": "O 92%; bends GeO₄ groups"}, {"frequency_cm-1": 357, "symmetry": "Ag", "allowed_in": "Raman", "gruneisen_parameter": 1.21, "slope_cm-1_per_GPa": 4.2, "kinetic_energy_and_motion": "O 90%; bends GeO₄ groups"}, {"frequency_cm-1": 372, "symmetry": "Bu", "allowed_in": "infrared", "gruneisen_parameter": 1.03, "slope_cm-1_per_GPa": 3.7, "kinetic_energy_and_motion": "O 89%; stretches Gd–O"}, {"frequency_cm-1": 373, "symmetry": "Bg", "allowed_in": "Raman", "gruneisen_parameter": 0.48, "slope_cm-1_per_GPa": 1.8, "kinetic_energy_and_motion": "O 95%; bends GeO₄ groups"}, {"frequency_cm-1": 373, "symmetry": "Au", "allowed_in": "infrared", "gruneisen_parameter": null, "slope_cm-1_per_GPa": null, "kinetic_energy_and_motion": "O 81%, Ge 16%; bends GeO₄ groups"}, {"frequency_cm-1": 390, "symmetry": "Bg", "allowed_in": "Raman", "gruneisen_parameter": null, "slope_cm-1_per_GPa": null, "kinetic_energy_and_motion": "O 79%, Ge 19%; bends GeO₄ groups"}, {"frequency_cm-1": 394, "symmetry": "Bu", "allowed_in": "infrared", "gruneisen_parameter": 0.8, "slope_cm-1_per_GPa": 3.1, "kinetic_energy_and_motion": "O 94%; stretches Gd–O"}, {"frequency_cm-1": 394, "symmetry": "Ag", "allowed_in": "Raman", "gruneisen_parameter": 0.85, "slope_cm-1_per_GPa": 3.3, "kinetic_energy_and_motion": "O 96%; stretches Gd–O"}, {"frequency_cm-1": 398, "symmetry": "Au", "allowed_in": "infrared", "gruneisen_parameter": 0.98, "slope_cm-1_per_GPa": 3.8, "kinetic_energy_and_motion": "O 86%; bends GeO₄ groups"}, {"frequency_cm-1": 400, "symmetry": "Bg", "allowed_in": "Raman", "gruneisen_parameter": null, "slope_cm-1_per_GPa": null, "kinetic_energy_and_motion": "O 87%; stretches Gd–O"}, {"frequency_cm-1": 414, "symmetry": "Au", "allowed_in": "infrared", "gruneisen_parameter": 1.09, "slope_cm-1_per_GPa": 4.4, "kinetic_energy_and_motion": "O 92%; bends GeO₄ groups"}, {"frequency_cm-1": 414, "symmetry": "Bg", "allowed_in": "Raman", "gruneisen_parameter": 1.25, "slope_cm-1_per_GPa": 5.1, "kinetic_energy_and_motion": "O 90%; stretches Gd–O"}, {"frequency_cm-1": 437, "symmetry": "Ag", "allowed_in": "Raman", "gruneisen_parameter": 0.88, "slope_cm-1_per_GPa": 3.8, "kinetic_energy_and_motion": "O 89%; stretches Gd–O"}, {"frequency_cm-1": 441, "symmetry": "Bu", "allowed_in": "infrared", "gruneisen_parameter": 0.87, "slope_cm-1_per_GPa": 3.8, "kinetic_energy_and_motion": "O 90%; bends GeO₄ groups"}, {"frequency_cm-1": 452, "symmetry": "Ag", "allowed_in": "Raman", "gruneisen_parameter": 0.99, "slope_cm-1_per_GPa": 4.3, "kinetic_energy_and_motion": "O 93%; stretches Gd–O"}, {"frequency_cm-1": 453, "symmetry": "Bu", "allowed_in": "infrared", "gruneisen_parameter": 1.03, "slope_cm-1_per_GPa": 4.5, "kinetic_energy_and_motion": "O 96%; stretches Gd–O"}, {"frequency_cm-1": 458, "symmetry": "Au", "allowed_in": "infrared", "gruneisen_parameter": 0.66, "slope_cm-1_per_GPa": 2.9, "kinetic_energy_and_motion": "O 92%; bends GeO₄ groups"}, {"frequency_cm-1": 458, "symmetry": "Bg", "allowed_in": "Raman", "gruneisen_parameter": 0.75, "slope_cm-1_per_GPa": 3.4, "kinetic_energy_and_motion": "O 88%; bends GeO₄ groups"}, {"frequency_cm-1": 496, "symmetry": "Ag", "allowed_in": "Raman", "gruneisen_parameter": 0.97, "slope_cm-1_per_GPa": 4.7, "kinetic_energy_and_motion": "O 96%; stretches Gd–O"}, {"frequency_cm-1": 500, "symmetry": "Bu", "allowed_in": "infrared", "gruneisen_parameter": 1.08, "slope_cm-1_per_GPa": 5.2, "kinetic_energy_and_motion": "O 95%; stretches Gd–O"}, {"frequency_cm-1": 518, "symmetry": "Au", "allowed_in": "infrared", "gruneisen_parameter": 0.67, "slope_cm-1_per_GPa": 3.4, "kinetic_energy_and_motion": "O 99%; stretches Gd–O"}, {"frequency_cm-1": 538, "symmetry": "Bg", "allowed_in": "Raman", "gruneisen_parameter": 0.85, "slope_cm-1_per_GPa": 4.4, "kinetic_energy_and_motion": "O 98%; stretches Gd–O"}, {"frequency_cm-1": 670, "symmetry": "Ag", "allowed_in": "Raman", "gruneisen_parameter": 0.5, "slope_cm-1_per_GPa": 3.3, "kinetic_energy_and_motion": "O 89%; stretches Ge–O antisymmetrically"}, {"frequency_cm-1": 672, "symmetry": "Au", "allowed_in": "infrared", "gruneisen_parameter": 0.72, "slope_cm-1_per_GPa": 4.8, "kinetic_energy_and_motion": "O 89%; stretches Ge–O antisymmetrically"}, {"frequency_cm-1": 674, "symmetry": "Bu", "allowed_in": "infrared", "gruneisen_parameter": 0.63, "slope_cm-1_per_GPa": 4.2, "kinetic_energy_and_motion": "O 89%; stretches Ge–O antisymmetrically"}, {"frequency_cm-1": 682, "symmetry": "Bg", "allowed_in": "Raman", "gruneisen_parameter": 0.64, "slope_cm-1_per_GPa": 4.3, "kinetic_energy_and_motion": "O 89%; stretches Ge–O antisymmetrically"}, {"frequency_cm-1": 715, "symmetry": "Bu", "allowed_in": "infrared", "gruneisen_parameter": 0.8, "slope_cm-1_per_GPa": 5.6, "kinetic_energy_and_motion": "O 86%; stretches Ge–O antisymmetrically"}, {"frequency_cm-1": 722, "symmetry": "Bg", "allowed_in": "Raman", "gruneisen_parameter": 0.74, "slope_cm-1_per_GPa": 5.2, "kinetic_energy_and_motion": "O 85%; stretches Ge–O antisymmetrically"}, {"frequency_cm-1": 724, "symmetry": "Au", "allowed_in": "infrared", "gruneisen_parameter": 0.56, "slope_cm-1_per_GPa": 4.0, "kinetic_energy_and_motion": "O 86%; stretches Ge–O antisymmetrically"}, {"frequency_cm-1": 752, "symmetry": "Ag", "allowed_in": "Raman", "gruneisen_parameter": 1.0, "slope_cm-1_per_GPa": 7.4, "kinetic_energy_and_motion": "O 86%; stretches Ge–O"}, {"frequency_cm-1": 775, "symmetry": "Au", "allowed_in": "infrared", "gruneisen_parameter": 0.29, "slope_cm-1_per_GPa": 2.2, "kinetic_energy_and_motion": "O 87%; stretches Ge–O"}, {"frequency_cm-1": 776, "symmetry": "Ag", "allowed_in": "Raman", "gruneisen_parameter": 0.42, "slope_cm-1_per_GPa": 3.2, "kinetic_energy_and_motion": "O 84%, Ge 16%; stretches Ge–O antisymmetrically"}, {"frequency_cm-1": 789, "symmetry": "Bg", "allowed_in": "Raman", "gruneisen_parameter": 0.22, "slope_cm-1_per_GPa": 1.7, "kinetic_energy_and_motion": "O 98%; stretches Ge–O"}, {"frequency_cm-1": 801, "symmetry": "Bu", "allowed_in": "infrared", "gruneisen_parameter": 0.16, "slope_cm-1_per_GPa": 1.3, "kinetic_energy_and_motion": "O 98%; stretches Ge–O"}, {"frequency_cm-1": 819, "symmetry": "Au", "allowed_in": "infrared", "gruneisen_parameter": null, "slope_cm-1_per_GPa": null, "kinetic_energy_and_motion": "O 93%; stretches Ge–O"}, {"frequency_cm-1": 821, "symmetry": "Bu", "allowed_in": "infrared", "gruneisen_parameter": 0.96, "slope_cm-1_per_GPa": 7.7, "kinetic_energy_and_motion": "O 83%, Ge 17%; stretches Ge–O antisymmetrically"}, {"frequency_cm-1": 834, "symmetry": "Ag", "allowed_in": "Raman", "gruneisen_parameter": null, "slope_cm-1_per_GPa": null, "kinetic_energy_and_motion": "O 94%; stretches Ge–O"}, {"frequency_cm-1": 844, "symmetry": "Bg", "allowed_in": "Raman", "gruneisen_parameter": 1.0, "slope_cm-1_per_GPa": 8.2, "kinetic_energy_and_motion": "O 85%; stretches Ge–O antisymmetrically"}], "bulk_modulus_GPa": 102, "percent_change_of_axes_for_1_percent_of_volume": {"a": 0.44, "b": 0.05, "c": 0.32}}, "ground_state": {"method": "r²SCAN", "program": "dft", "energy_above_hull_meV_per_atom": 0, "magnetic_order": "antiferromagnetic", "kind_of_order_is_decided_in_this_method": false}, "notes_on_the_results": {"notes": ["The lines at 62, 71, 82, 88, 94, 95, 100, 105, 111, 119, 129, 151, 166, 175, 176, 190, 215, 226, 245, 283, 332, 334, 373, 390, 400, 819 and 834 cm⁻¹ move too unevenly on the two sides to have a single slope. Squeezing and stretching give Grüneisen parameters of 10.16 and −0.43 at 62 cm⁻¹; 7.84 and 3.23 at 71 cm⁻¹; 1.30 and −0.80 at 82 cm⁻¹; 6.31 and 2.53 at 88 cm⁻¹; 4.47 and 1.34 at 94 cm⁻¹; 1.69 and −0.22 at 95 cm⁻¹; 2.08 and 0.25 at 100 cm⁻¹; 1.84 and 0.39 at 105 cm⁻¹; 1.82 and 0.20 at 111 cm⁻¹; 5.00 and 1.59 at 119 cm⁻¹; 4.13 and 0.20 at 129 cm⁻¹; 3.38 and 1.76 at 151 cm⁻¹; 0.88 and −0.83 at 166 cm⁻¹; 0.77 and −0.44 at 175 cm⁻¹; 2.90 and 1.52 at 176 cm⁻¹; 1.04 and 0.18 at 190 cm⁻¹; 2.48 and 1.12 at 215 cm⁻¹; 0.73 and −0.35 at 226 cm⁻¹; 1.39 and 0.75 at 245 cm⁻¹; 1.50 and 0.63 at 283 cm⁻¹; 0.90 and 0.44 at 332 cm⁻¹; 1.13 and 0.64 at 334 cm⁻¹; 0.59 and 0.07 at 373 cm⁻¹; 0.90 and 0.48 at 390 cm⁻¹; 0.98 and 0.51 at 400 cm⁻¹; 0.75 and 1.26 at 819 cm⁻¹; 0.45 and 0.92 at 834 cm⁻¹. Any other figure for such a line is the mean of the two sides', and counts as no value.", "A separate calculation of its harmonic spectrum, by frozen waves, found no imaginary mode at its own wavevectors.", "The remaining notes are on the crystal's structure and ground state.", "The magnetic order is undecided, since the lowest states are too close to rank with confidence."]}, "run_times": {"this_property": ["r²SCAN relaxation in a fixed cell, 9 runs (32 atoms, 90 k-points, spin-polarised): from 3.5 min (4 steps) to 5.6 min (6 steps) on 16 vCPUs (AMD EPYC), summing to 39 min.", "r²SCAN finite-difference Γ-point phonons with their ground state, 3 runs (32 atoms, 24 k-points, spin-polarised): 54 to 59 min each on 16 vCPUs (AMD EPYC), summing to 2.8 h.", "Together these used 55 vCPU-hours."]}}